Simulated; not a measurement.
{"formula": "Na4MoO5", "space_group": "I4", "property": "relaxed structure and formation energy", "method": {"name": "r²SCAN", "program": "dft", "known_error": "On oxides and halides in our tests, it missed measured formation enthalpies by 0.07 eV per atom and volumes by 1% on average. Its competing phases and elements may have used any of our builds. Put on one zero, their energies agreed within 0.13 meV per atom in nine of ten, but about one magnetic run in fifty ended in another state."}, "notes": ["A learned potential took the relaxation's first steps, and DFT finished it. No distortion of lower symmetry was looked for, except any that an order of spins or orbitals brings, so the crystal may be unstable against one.", "The hull is built from a list of measured and predicted phases of these elements, in the same method. Most of those were relaxed by a learned potential and then loosely by DFT, which in a few left the potential's cell as it was.", "In our tests the cohesive energies of 22 transition metals missed by 0.4 eV per atom on average, and a compound carries its elements' errors in proportion.", "A label such as O1 counts that element's sites, in the structure's order.", "The formation energy is relative to bcc Na, bcc Mo and O₂ molecules.", "In a wide-gap oxide of Ti, V, Nb, Ta, Mo or W, the gap in r²SCAN is typically 0 to 15% below the measured edge of absorption, by our tests."], "structure": {"cell": {"a": 7.124, "c": 4.882}, "sites": [["Na", "8c", 0.094, 0.304, 0], ["Mo", "2a", 0, 0, 0.4471], ["O", "2a", 0, 0, 0.0795], ["O", "8c", 0.0797, 0.2473, 0.5242]], "relaxed_in": "r²SCAN", "before_relaxation": {"source": "a calculated one from the Alexandria database", "space_group": "I4", "cell": {"a": 7.235, "c": 5.043}, "sites": [["Na", "8c", 0.0949, 0.3028, 0], ["Mo", "2a", 0, 0, 0.454], ["O", "2a", 0, 0, 0.0916], ["O", "8c", 0.0789, 0.2479, 0.5309]]}}, "values": {"formation_energy_eV_per_atom": -2.055, "energy_above_hull_meV_per_atom": 6, "cohesive_energy_eV_per_atom": 4.47, "band_gap_eV": 3.3, "gap_is_direct": true, "least_direct_gap_eV": 3.3, "density_g_per_cm3": 3.59, "volume_Å3_per_atom": 12.39, "magnetic_order": "none", "dimensions_of_bonding": 3, "is_polar": true, "nearest_neighbours_Å": {"Mo–O": 1.79, "Na–O": 2.27}, "neighbours": {"Na": "6 O at 2.27 to 2.61 Å [NaO₆ octahedron, uneven bonds, angles 69 to 103°]", "Mo": "5 O (1 at 1.79 and 4 at 1.89 Å) [MoO₅ square pyramid]", "O1": "1 Mo at 1.79 Å and 4 Na at 2.30 Å", "O2": "1 Mo at 1.89 Å and 5 Na at 2.27 to 2.61 Å"}, "shortest_distances_of_other_pairs_Å": {"Na–Na": 3.1, "Na–Mo": 3.15}, "lowest_mixture_of_other_formulas": [{"formula": "Na2MoO4", "space_group": "Fd-3m", "share_of_atoms": 0.7, "formation_energy_eV_per_atom": -2.239, "structure_is_from": "the Materials Project"}, {"formula": "Na2O", "space_group": "Fm-3m", "share_of_atoms": 0.3, "formation_energy_eV_per_atom": -1.356, "structure_is_from": "the Materials Project"}], "energy_above_that_mixture_meV_per_atom": -81}, "measured": ["Measured on Na4MoO5 (P-1): volume 12.72 Å³/atom (diffraction)."], "notes_on_the_results": {"notes": ["Through its 6 O, Na shares edges with 9 Na and 2 Mo, and corners with 5 Na (Na–O–Na 158 to 161°) and 2 Mo. Through its 5 O, Mo shares edges with 8 Na, and corners with 8 Na.", "The crystal lies 6 meV per atom above another structure of this formula, in space group P-1. That structure has a formation energy of −2.061 eV per atom and 11.8 Å³ per atom, and is listed with 20 atoms in its primitive cell. On its own mesh of k-points, that structure's gap is 3.0 eV in r²SCAN.", "The relaxed crystal is itself among the listed phases, one built by analogy with a form of Li₄MoO₅.", "No moments survive from a start with parallel spins.", "The band gap is direct, at a point near k = (0.85, 0.03, 0). The valence bands are as high at the zone-boundary point k = (1, 0, 0), to within 0.01 eV. The conduction bands are as low at a point near k = (0.08, 0.75, 0), to within 0.01 eV. Here k is in the reciprocal axes of the conventional cell."]}, "run_times": {"relaxation_and_ground_state": ["The learned potential PET-MAD, first guess at the structure, which DFT may not use (10 atoms): 15 s on 4 vCPUs (AMD EPYC).", "r²SCAN single point, 2 runs (10 atoms): 15 s (320 k-points) and 18 s (96 k-points, spin-polarised) on 4 vCPUs (Intel Xeon).", "r²SCAN relaxation (10 atoms, 96 k-points, 7 steps): 17 s on 4 vCPUs (Intel Xeon).", "r²SCAN single point with band energies, 2 runs (10 atoms, 96 k-points): 15 s (bands at 22 k-points) and 18 s (bands at 60 k-points) on 4 vCPUs (Intel Xeon).", "Together these used 6.5 vCPU-minutes."]}}